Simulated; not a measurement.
{"formula": "Rb2KNp2O7", "space_group": "P-1", "property": "electric field gradients and quadrupole couplings", "method": {"name": "r²SCAN+U (U = 1 eV on Np)", "program": "dft", "known_error": "In our tests on 74 crystals, none a known magnet or with a U, 83 quadrupole couplings lay typically 10% from the measured ones, but small ones can be far off, and in four salts with nearly degenerate d orbitals Fe's Mössbauer splittings were mostly 1.6 to 3 times too large."}, "notes": ["The gradients are for atoms at rest. Vzz is the tensor's principal value of largest size. A coupling is the size of eQVzz/h, for the isotope's tabulated quadrupole moment Q (Stone, IAEA, INDC(NDS)-0833, 2021). A site's number counts its element's sites in the structure's order.", "Spin–orbit coupling is left out, which can move the gradients at and beside Np. In our tests it moved some heavy elements' by next to nothing, and Bi's in Bi₂Se₃ by over half.", "The gradients are those of the magnetic state, whose order, uneven filling of the orbitals or slight distortion can give a site a gradient or an asymmetry that the structure's symmetry forbids. Where it makes a site's atoms differ, the largest is given. An NQR line leaves out the hyperfine field of that order, which would split it.", "The remaining notes are on the crystal's structure and ground state.", "The ground state's moments on neptunium are the spins alone, without the orbital moments that spin–orbit coupling brings. The real moments on neptunium, and their order, may be quite different, or they may vanish.", "With spin–orbit coupling a gap in r²SCAN+U is usually too narrow, so it needn't be nearer the real one than the gap without.", "r²SCAN+U can choose the wrong magnetic order, or give one to a crystal that really has none.", "With a U, an order of the f orbitals can distort a crystal far more than it really does."], "caution": "Some of these results are doubtful; see the notes after them.", "values": {"sites": {"Rb1": {"Vzz_1e21_V_per_m2": 1.29, "asymmetry": 0.36, "isotope": "87Rb", "quadrupole_coupling_size_MHz": 4.15, "highest_NQR_line_MHz": 2.12}, "Rb2": {"Vzz_1e21_V_per_m2": 1.93, "asymmetry": 0.82, "isotope": "87Rb", "quadrupole_coupling_size_MHz": 6.22, "highest_NQR_line_MHz": 3.44}, "K": {"Vzz_1e21_V_per_m2": -0.31, "asymmetry": 0.1, "Vzz_axis": "at 40° to its shortest bond (to O)", "isotope": "39K", "quadrupole_coupling_size_MHz": 0.451, "highest_NQR_line_MHz": 0.226}, "Np1": {"Vzz_1e21_V_per_m2": null}, "Np2": {"Vzz_1e21_V_per_m2": null}, "O1": {"Vzz_1e21_V_per_m2": 2.06, "asymmetry": 0.08, "isotope": "17O", "quadrupole_coupling_size_MHz": 1.28, "highest_NQR_line_MHz": 0.382}, "O2": {"Vzz_1e21_V_per_m2": 3.08, "asymmetry": 0.25, "isotope": "17O", "quadrupole_coupling_size_MHz": 1.9, "highest_NQR_line_MHz": 0.564}, "O3": {"Vzz_1e21_V_per_m2": 3.15, "asymmetry": 0.31, "isotope": "17O", "quadrupole_coupling_size_MHz": 1.95, "highest_NQR_line_MHz": 0.574}, "O4": {"Vzz_1e21_V_per_m2": 4.65, "asymmetry": 0.02, "isotope": "17O", "quadrupole_coupling_size_MHz": 2.88, "highest_NQR_line_MHz": 0.864}, "O5": {"Vzz_1e21_V_per_m2": 3.16, "asymmetry": 0.28, "isotope": "17O", "quadrupole_coupling_size_MHz": 1.96, "highest_NQR_line_MHz": 0.578}, "O6": {"Vzz_1e21_V_per_m2": 3.15, "asymmetry": 0.32, "isotope": "17O", "quadrupole_coupling_size_MHz": 1.95, "highest_NQR_line_MHz": 0.574}, "O7": {"Vzz_1e21_V_per_m2": 1.81, "asymmetry": 0.06, "isotope": "17O", "quadrupole_coupling_size_MHz": 1.12, "highest_NQR_line_MHz": 0.336}}}, "structure": {"cell": {"a": 6.109, "b": 6.112, "c": 11.646, "alpha": 89.85, "beta": 74.95, "gamma": 89.97}, "sites": [["Rb", "2i", 0.0597, 0.25, 0.38], ["Rb", "2i", 0.4405, 0.2495, 0.6192], ["K", "2i", 0.2505, 0.2505, 1], ["Np", "2i", 0.1558, 0.7503, 0.1878], ["Np", "2i", 0.3454, 0.7495, 0.8102], ["O", "2i", 0.0678, 0.7529, 0.3584], ["O", "2i", 0.1026, 0.9892, 0.8154], ["O", "2i", 0.1042, 0.511, 0.8155], ["O", "2i", 0.2471, 0.7484, 0.009], ["O", "2i", 0.417, 0.4903, 0.1845], ["O", "2i", 0.4184, 0.0125, 0.1845], ["O", "2i", 0.4327, 0.7496, 0.635]], "relaxed_in": "r²SCAN+U (U = 1 eV on Np)", "starting_structure": "a calculated one from the Alexandria database"}, "ground_state": {"method": "r²SCAN+U", "program": "dft", "energy_above_hull_meV_per_atom": 31, "magnetic_order": "antiferromagnetic"}, "notes_on_the_results": {"notes": ["In 10²¹ V/m², Vzz comes out as +17.3 (asymmetry 0.20) at Np1 and +14.8 (asymmetry 0.09) at Np2. That isn't given as a value, since the f shell may be partly filled, and this calculation can't be relied on for which of its orbitals are filled.", "Where the asymmetry is near 1, Vzz's sign and axis say little.", "The remaining notes are on the crystal's structure and ground state.", "The crystal's structure is within 0.1 Å of space group Cmcm.", "The crystal's relaxation began in space group I4/mmm with 12 atoms in the primitive cell, and didn't keep that symmetry.", "The electrons with a U may settle in several states, and this is the lowest that a search found in this cell."]}, "run_times": {"this_property": ["r²SCAN+U single point with electric field gradients (24 atoms, 96 k-points, spin-polarised): 3.6 min on 16 vCPUs (Intel Xeon)."]}}